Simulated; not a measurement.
{"formula": "Cd2P3I", "space_group": "C2/c", "property": "elastic stiffness", "method": {"name": "r²SCAN, from the stresses under strains of about 1% with the atoms relaxed, at 0 K", "program": "dft", "known_error": "In our tests of r²SCAN on semiconductors and insulators without moments, the bulk modulus was typically 6% from the measured one (167 crystals), and the shear modulus 4%, mostly too high (57)."}, "notes": ["The constants are the independent ones, in Voigt's notation, with x along a and y in the plane of a and b.", "The first three moduli are a polycrystal's, as Hill's means of Reuss's and Voigt's bounds, and they give the sound speeds and the Debye temperature. The hydrostatic bulk modulus is a single crystal's, in the limit of zero pressure. The minimum conductivity is Cahill's estimate of what vibrations alone would carry in the same solid fully disordered, at high temperature, and isn't the crystal's.", "An elastically stable crystal can still have unstable vibrations.", "The values leave out spin–orbit coupling.", "The remaining notes are on the crystal's structure and ground state.", "A measured crystal that otherwise matches it is reported with a distortion to a lower symmetry, which the calculated one lacks.", "The gap in r²SCAN is typically 20 to 30% too narrow, by our tests."], "values": {"bulk_modulus_GPa": 52.0, "shear_modulus_GPa": 28.8, "young_modulus_GPa": 73.0, "poisson_ratio": 0.27, "elastically_stable": true, "elastic_constants_GPa": {"C11": 96.1, "C12": 45.1, "C13": 23.9, "C22": 96.4, "C23": 29.3, "C33": 85.2, "C44": 28.5, "C55": 23.7, "C66": 34.7, "C15": -2.6, "C25": -2.7, "C35": -3.2, "C46": -4.3}, "density_g_per_cm3": 5.08, "hydrostatic_bulk_modulus_GPa": 51.4, "bulk_modulus_bounds_GPa": [51.4, 52.7], "shear_modulus_bounds_GPa": [28.3, 29.3], "universal_anisotropy_index": 0.21, "bulk_over_shear_modulus": 1.81, "young_moduli_along_x_y_z_GPa": [73.6, 71.1, 74.7], "linear_compressibilities_along_x_y_z_per_TPa": [6.0, 5.08, 8.4], "longitudinal_sound_speed_km_per_s": 4.22, "transverse_sound_speed_km_per_s": 2.38, "mean_sound_speed_km_per_s": 2.65, "debye_temperature_K": 273, "minimum_lattice_thermal_conductivity_W_per_m_K": 0.6}, "structure": {"cell": {"a": 8.319, "b": 9.355, "c": 7.582, "beta": 99.58}, "sites": [["Cd", "8f", 0.2485, 0.1424, 0.2205], ["P", "4e", 0, 0.305, 0.25], ["P", "8f", 0.1106, 0.4545, 0.4612], ["I", "4e", 0, 0.8788, 0.25]], "relaxed_in": "r²SCAN", "starting_structure": "a calculated one from the Materials Project"}, "ground_state": {"method": "r²SCAN", "program": "dft", "energy_above_hull_meV_per_atom": 4, "magnetic_order": "none"}, "run_times": {"this_property": ["r²SCAN relaxation in a fixed cell for the elastic constants, 9 runs (12 atoms, 75 k-points): from 12 s to 37 s (both of those: 5 steps) on 16 vCPUs (AMD EPYC), summing to 3.0 min."]}}